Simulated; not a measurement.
{"formula": "Ba2TeSe", "space_group": "R-3m", "property": "Seebeck coefficient against doping and temperature", "of": {"carriers": "holes"}, "method": {"name": "Boltzmann equation at a constant relaxation time, on HSE06's bands with spin–orbit coupling, as our own script fitted them to its levels and r²SCAN's", "program": "The DFT code and BoltzTraP2 26.3.1", "known_error": "In our only tests with gaps over 1 eV in r²SCAN, on three oxides and TiCoSb, whose gaps reach 2.2 eV, it fell short of all 14 measured coefficients, typically by a third."}, "notes": ["BoltzTraP2 interpolated the bands from 206 k-points that symmetry leaves distinct, and misses further points near the edges by about 1 meV.", "Each mass is that of one parabolic band with as many holes and the same conductivity or Seebeck coefficient.", "The values without an axis are for grains of all orientations side by side.", "While one sign of carrier conducts, the coefficient depends on how the relaxation time changes with energy, and not on its length. The second set of values has scattering in proportion to the density of states, which in doped crystals missed measurements by more, nearly always falling short, and sometimes had the wrong sign.", "Doping only moves the Fermi level in the static crystal's bands, which is crude at 10²¹ per cm³. Phonon drag and polarons are left out, and whether the crystal can be so doped or so heated isn't calculated.", "The remaining notes are on the crystal's structure and ground state.", "The gap in r²SCAN+rVV10 is typically 20 to 30% too narrow, by our tests.", "With spin–orbit coupling a gap in r²SCAN+rVV10 is usually too narrow, so it needn't be nearer the real one than the gap without."], "values": {"net_doping_per_cm3": [1e+18, 1e+19, 1e+20, 1e+21], "seebeck_coefficient_microvolt_per_K": {"300 K": [423, 237, 110, 44], "600 K": [564, 369, 200, 91], "900 K": [651, 454, 269, 127]}, "seebeck_coefficient_with_scattering_by_density_of_states_microvolt_per_K": {"300 K": [338, 155, 39, -5], "600 K": [454, 261, 98, 9], "900 K": [532, 335, 154, 31]}, "seebeck_coefficient_by_axis_microvolt_per_K": {"a": {"300 K": [419, 233, 107, 48], "600 K": [560, 366, 198, 96], "900 K": [652, 455, 271, 132]}, "c": {"300 K": [435, 250, 120, 34], "600 K": [574, 379, 204, 75], "900 K": [649, 452, 263, 109]}}, "conductivity_over_relaxation_time_1e18_per_ohm_m_s": {"300 K": [0.046, 0.44, 3.6, 26], "600 K": [0.037, 0.36, 3.3, 25], "900 K": [0.03, 0.3, 2.9, 22]}, "conductivity_over_relaxation_time_by_axis_1e18_per_ohm_m_s": {"a": {"300 K": [0.054, 0.51, 4.0, 29], "600 K": [0.041, 0.41, 3.7, 28], "900 K": [0.034, 0.34, 3.2, 25]}, "c": {"300 K": [0.031, 0.31, 2.8, 21], "600 K": [0.028, 0.28, 2.6, 19], "900 K": [0.024, 0.23, 2.2, 17]}}, "fermi_level_below_the_valence_band_top_eV": {"300 K": [-0.06, 0.01, 0.11, 0.32], "600 K": [-0.19, -0.07, 0.07, 0.29], "900 K": [-0.36, -0.18, 0.01, 0.26]}, "conductivity_mass_in_electron_masses": {"300 K": [0.61, 0.64, 0.78, 1.1], "600 K": [0.77, 0.78, 0.85, 1.1], "900 K": [0.92, 0.93, 0.98, 1.3]}, "seebeck_mass_in_electron_masses": {"300 K": [0.58, 0.61, 0.87, 1.5], "600 K": [0.86, 0.88, 1.0, 1.6], "900 K": [1.1, 1.1, 1.2, 1.6]}, "highest_power_factor_over_relaxation_time_1e10_W_per_m_K2_s": {"300 K": 5.5, "600 K": 20, "900 K": 36}, "doping_at_that_power_factor_per_cm3": {"300 K": 3e+20, "600 K": 1e+21, "900 K": 1e+21}, "seebeck_coefficient_at_that_power_factor_microvolt_per_K": {"300 K": 72, "600 K": 91, "900 K": 127}, "with_a_coefficient_of_at_least_100_microvolt_per_K": {"highest_power_factor_over_relaxation_time_1e10_W_per_m_K2_s": {"300 K": 4.7, "600 K": 20}, "doping_at_that_power_factor_per_cm3": {"300 K": 1e+20, "600 K": 7e+20}, "seebeck_coefficient_at_that_power_factor_microvolt_per_K": {"300 K": 101, "600 K": 101}}, "gap_of_these_bands_eV": 2.13}, "structure": {"cell": {"a": 4.81, "c": 23.646}, "sites": [["Ba", "6c", 0, 0, 0.2451], ["Te", "3a", 0, 0, 0], ["Se", "3b", 0, 0, 0.5]], "relaxed_in": "r²SCAN+rVV10", "starting_structure": "a calculated one from the Alexandria database"}, "ground_state": {"method": "r²SCAN+rVV10", "program": "dft", "energy_above_hull_meV_per_atom": 12, "magnetic_order": "none"}, "notes_on_the_results": {"notes": ["The bands are r²SCAN's, corrected by a fit to HSE06's own levels at 56 k-points. Near the edges the fit misses a point that is left out of it by about 1 meV, on average.", "The bands have a gap of 2.13 eV, against a gap of 1.79 eV in r²SCAN with spin–orbit coupling.", "Within 0.3 eV of their top, the valence bands have maxima at Γ (one valley) and at Γ (one valley, 0.13 eV lower).", "The highest power factor is sought among the dopings of 10¹⁷ to 10²¹ per cm³ that give the coefficient the carriers' own sign, and leave the Fermi level within 0.5 eV of the gap. At 600 and 900 K it is still rising at one of those limits. At 300 and 600 K its coefficient is under 100 μV/K in size, so the carriers' own conduction of heat would leave a poor thermoelectric."]}, "run_times": {"this_property": ["r²SCAN single point, 2 runs (4 atoms): 5 s (64 k-points) and 7 s (256 k-points) on 4 vCPUs (AMD EPYC).", "r²SCAN single point with band energies, 2 runs (4 atoms, 64 k-points): 6 s (bands at 9 k-points) and 9 s (bands at 48 k-points) on 4 vCPUs (AMD EPYC).", "r²SCAN+SOC single point with band energies, 3 runs (4 atoms, 64 k-points): from 5 s (bands at 4 k-points) to 18 s (bands at 35 k-points) on 4 vCPUs, summing to 33 s.", "r²SCAN+SOC single point with band energies, 2 runs (4 atoms, 64 k-points): 10 s (bands at 99 k-points) and 14 s (bands at 108 k-points) on 16 vCPUs (AMD EPYC).", "Gaussian-process model of a hybrid's correction to the bands, 3 runs: 1 to 2 s each on 4 vCPUs (Intel Xeon), summing to 4 s.", "HSE06+SOC single point with band energies, 2 runs (4 atoms, 32 k-points, light settings): 52 s (bands at 20 k-points) and 90 s (bands at 28 k-points) on 16 vCPUs (AMD EPYC).", "BoltzTraP2, band interpolation and Boltzmann transport (4 atoms, 4 bands, 206 irreducible k-points): 4 s on 4 vCPUs (Intel Xeon).", "BoltzTraP2, band interpolation and search for valleys (4 atoms, 4 bands, 206 irreducible k-points): 2 s on 4 vCPUs (Intel Xeon).", "Together these used 49 vCPU-minutes."]}}